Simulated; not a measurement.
{"formula": "MoS2", "space_group": "P6_3/mmc", "property": "point defect", "of": {"defect": "interstitial Ar"}, "method": {"name": "HSE06 supercell at one k-point, with the atoms relaxed from where r²SCAN+rVV10 left them after a search in PBEsol, and corrected for its size, with r²SCAN+rVV10's changes of energy in a larger supercell of 114 atoms", "program": "VASP 6.6.1, with our DFT code for the band gap and the permittivities, and pydefect 0.10.1 for the correction", "known_error": "This sort of defect wasn't checked systematically, but donors' levels deeper than 0.1 eV were 0.3 eV from measured ones on average, and anion vacancies' 0.5 eV; those tests had no larger supercell and no relaxation in the hybrid. This method failed a later check on impurities of many sorts, though it would have passed without the cases in Ge. It missed 11 of 52 measured levels, and we allowed at most a fifth. With each missed one put at a band edge, it was off by 17% of the gap on average, and a guess of mid-gap by 24%. That leaves out 54 more, which it hadn't settled or hadn't been run for. Of the 33 in hosts other than Ge it missed 2, and was off by 9%, against that guess's 24%."}, "notes": ["Charges from +2 to −2 were calculated, in a supercell of 54 atoms whose images lie 9.5 Å apart. There, at one mean-value k-point, away from Γ, VASP relaxed eleven defect structures with PBEsol, and then, with r²SCAN+rVV10, the best at each charge that the defect held. A relaxation stops, often at its first step in the second functional, once it is predicted to gain under 4 meV more in the first or 8 meV in the second, and that gain is counted. One that runs out of steps may have up to 50 meV left. The size correction (after Kumagai and Oba) uses a static permittivity of 5.8 to 14.8 by axis.", "Only its likeliest places were calculated, so a lower one may have been missed. Only the nearest neighbours are listed, so longer bonds may be left out."], "caution": "The crystal's structure or ground state is in some doubt; see the notes after the results.", "structure": {"cell": {"a": 3.173, "c": 12.435}, "sites": [["Mo", "2c", "1/3", "2/3", 0.25], ["S", "4f", "1/3", "2/3", 0.6249]], "relaxed_in": "r²SCAN+rVV10", "starting_structure": "a measured one from the Crystallography Open Database"}, "values": {"host_band_gap_eV": 1.45, "stable_charges": [0], "transition_levels": []}, "ground_state": {"method": "r²SCAN+rVV10", "program": "our DFT code", "energy_above_hull_meV_per_atom": 0, "magnetic_order": "none"}, "notes_on_the_results": {"notes": ["VASP then relaxed the perfect cell and one of the defect's structures in HSE06, on the same lattice but without dispersion forces. The perfect cell's atoms moved by up to 0.02 Å, which gained 0.19 eV, and the defect's structures were given the same moves beforehand. The valence-band top is the perfect cell's highest level, moved by r²SCAN's step from its k-point to the true top. The gap of 1.45 eV is HSE06's by our DFT code on r²SCAN's structure, less the 0.02 eV by which relaxing narrowed it at the cell's k-point.", "With r²SCAN+rVV10, VASP also relaxed the states that are stable or nearly so in a larger supercell, of 114 atoms whose images lie 13.8 Å apart, and corrected them likewise. That changed their energies by +0.16 eV at 0. HSE06 wasn't run in that cell, and its energies at those charges are given the same changes.", "The defect is neutral at every Fermi level, with no level found in the gap. No positive state was found to be stable in the gap. No negative state was found to be stable in the gap.", "Counting from the valence-band top, the study from r²SCAN+rVV10's energies, in HSE06's gap of 1.47 eV on r²SCAN's structure, has no level in the gap.", "At a charge of 0, it has 6 S at 2.67 Å.", "The defect's own relaxation in HSE06 gained 0.01 eV at 0.", "The functionals r²SCAN+rVV10, HSE06 and DD-RSH-CAM agree that this defect stays neutral, with no donor or acceptor level. These results aren't independent: each hybrid starts from r²SCAN+rVV10's structures and spins and tries no other charge, and r²SCAN+rVV10 takes HSE06's band edges.", "Across a series of dopants between the atoms in this crystal, r²SCAN+rVV10 and HSE06 mostly agree on the trend of the levels that both give as values. Among 18 dopants, 64 pairs of those levels have the same charges and lie at least 5% of the gap apart in some functional, and both put 55 of these pairs in the same order. That leaves out any level that one of them doesn't settle, on which they may agree less. On whether a dopant can turn positive, negative, both or neither anywhere in the gap, they agree for 22 of the 23 whose stable charges both give. DD-RSH-CAM has too few of those levels to be compared.", "The remaining notes are on the crystal's structure and ground state.", "At its size, the gap in r²SCAN+rVV10 is typically 20 to 40% too narrow, by our tests, and can be under half the real one."]}, "run_times": {"this_property": ["Our DFT code, r²SCAN single point, 2 runs (6 atoms): 4 s (98 k-points) and 9 s (432 k-points) on 4 vCPUs (Intel Xeon).", "Our DFT code, r²SCAN single point with band energies, 4 runs (6 atoms): from 7 s (98 k-points, bands at 8 k-points) to 11 s (98 k-points, bands at 79 k-points) on 4 vCPUs (Intel Xeon), summing to 34 s.", "Our DFT code, HSE06 single point with band energies (6 atoms, 243 k-points, bands at 4 k-points): 47 s on 16 vCPUs (Intel Xeon).", "Our DFT code, r²SCAN DFPT Γ-point phonons, permittivity and Born charges with their ground state (6 atoms, 243 k-points, further k-points of its own for the field's response): 12 s on 16 vCPUs (Intel Xeon).", "pydefect, finite-size charge corrections, 8 runs: 2 to 3 s each on 4 vCPUs, summing to 19 s.", "Its runs, timed or not, include those on the perfect crystal, and the semilocal search for the defect's structures."]}}